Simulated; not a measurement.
{"formula": "Gd2GeBr2", "space_group": "P-3m1", "property": "magnetocrystalline anisotropy and orbital moments", "method": {"name": "r²SCAN with spin–orbit coupling, in the projected form, by second variation, and then self-consistently", "program": "dft", "known_error": "On insulators of Gd and Eu in our tests, the results that passed our checks missed the measured anisotropy by up to 0.4 meV for each such atom. r²SCAN has no unique form for spins that can tilt. On 60 random magnets with small cells, in the DFT code but with older PAW data and coarser k-meshes, the spin–orbit part in its multicollinear form, which we trust less, differed from the projected form's by a median of 21%, and had the other sign for 6."}, "notes": ["A half-filled f shell has next to no orbital moment, so its own anisotropy is small. In our tests on gadolinium and on compounds of it and of europium, the results that passed our checks missed the measured anisotropy by up to 0.4 meV for each such atom in insulators, in r²SCAN, and by up to 1.8 in metals, in PBEsol.", "The anisotropy is for 0 K, and includes the dipolar energy. We haven't tested the orbital moments against measurements.", "The remaining notes are on the crystal's structure and ground state.", "r²SCAN+rVV10 can choose the wrong magnetic order, or give one to a crystal that really has none."], "caution": "The crystal's structure or ground state is in some doubt; see the notes after the results.", "structure": {"cell": {"a": 4.165, "c": 9.822}, "sites": [["Gd", "2d", "1/3", "2/3", 0.1644], ["Ge", "1a", 0, 0, 0], ["Br", "2d", "1/3", "2/3", 0.6574]], "relaxed_in": "r²SCAN+rVV10", "starting_structure": "a calculated one from the Materials Project"}, "values": {"anisotropy_constant_MJ_per_m3": 0.0018, "anisotropy_energy_meV_per_magnetic_atom": 0.0008, "hard_axis": "[0.50 1 −0.03]", "direction_is_clear_of_the_known_error": false, "orbital_moments_μB": {"spins along a": {"Gd": 0.01}, "spins along [0.13 0.25 1]": {"Gd": 0.01}}}, "ground_state": {"method": "r²SCAN+rVV10", "program": "dft", "energy_above_hull_meV_per_atom": 0, "magnetic_order": "antiferromagnetic"}, "notes_on_the_results": {"notes": ["In the calculated order, spins are opposed in 1/3 of the Gd–Gd pairs at 4.03 Å and in 2/3 at 4.16 Å. The real crystal's pattern can be another.", "Spin–orbit coupling is added to the collinear state by second variation, and then self-consistently. In r²SCAN the spin moments within atomic spheres are Gd ±7.04 μB. Without spin–orbit coupling, and on a rough k-mesh, the gap is about 0.4 eV. With the coupling, the narrowest in the self-consistent runs is 0.31 eV.", "The easiest direction comes out as a. Spins along [0.13 0.25 1] cost 0.0008 meV per magnetic atom more, and along [0.50 1 −0.03], the hardest, 0.3022. The barrier between the first two is K = 0.002 MJ/m³, to within about 0.007 from the k-points and their smearing. K is too near its error, so which direction is easier isn't settled. The order has less symmetry than the crystal, and this is for the domain whose spins are reversed by the shortest step along [110] and kept by that along a.", "In meV per magnetic atom, the energy along [0.13 0.25 1] less that along a is made of −0.0315 from spin–orbit coupling in second variation, +0.0029 from making it self-consistent and +0.0294 from the dipolar fields between the atoms (without a sample's shape). Half the change in each element's spin–orbit energy is Gd −0.0173, Ge −0.0068, Br −0.0041. That splits what two elements cause together equally between them, and would add up to the first part if second order were exact.", "Orbital moments are means over a site's atoms, projected on orthogonalised (Löwdin) atomic orbitals, in second variation, and positive where parallel to the atom's spin.", "The dipolar part is summed over the spin density of the run without spin–orbit coupling. It leaves out each atom's field on itself, taking an atom to be all the points that lie nearest to it. With touching spheres as the atoms, it would be +0.0297 meV per magnetic atom, in place of +0.0294.", "In its projected form, r²SCAN sees the spin density only along the direction that is being tested, so a tilt of the spins away from that direction has no exchange field.", "The finest k-mesh has 576 points, with a smearing of 0.05 eV. The directions are compared by their free energies at that smearing. The PAW data and the cutoff, of 429 eV, are the defaults of the DFT code.", "The remaining notes are on the crystal's structure and ground state.", "In r²SCAN+rVV10, a gap as narrow as this crystal's is often half the real one, or less."]}, "run_times": {"this_property": ["r²SCAN single point (10 atoms, 72 k-points, spin-polarised): 8 s on 16 vCPUs (Intel Xeon).", "NumPy and SciPy, dipolar sum over the spin density: 3 s on 16 vCPUs (Intel Xeon).", "r²SCAN single point with force-theorem magnetic anisotropy, continued from the converged state (10 atoms, 72 k-points, 576-point k-mesh for the non-self-consistent bands, spin-polarised): 75 s on 16 vCPUs (Intel Xeon).", "r²SCAN+SOC single point, 4 runs (10 atoms, 576 k-points, non-collinear): 1.9 to 2.4 min each on 16 vCPUs (Intel Xeon), summing to 8.4 min.", "Together these used 2.6 vCPU-hours."]}}